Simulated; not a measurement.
{"formula": "Pd2RhSb", "space_group": "F-43m", "property": "Bader charges", "method": {"name": "r²SCAN, with Bader's analysis of the density", "program": "our DFT code", "known_error": "In our tests on over 100 crystals, our DFT code's and VASP's mean charges of an element differed by 0.01 e in the median, and by about 0.3 e at most, in perchlorates, where our DFT code's match a calculation with all the electrons."}, "notes": ["Sites are numbered by element in the order of the structure's list, and are given only where an element's atoms differ by 0.05 e or more.", "A Bader charge is not an oxidation state: in a salt it's usually smaller, and in an alloy it also counts how the atoms share the space.", "Our own script averages the atoms' charges, and gives any maximum of the density on a bond between two like atoms of a non-metal or metalloid to those atoms.", "Electrons between the atoms, as in an electride, count as an atom's unless the density has a maximum there.", "The values leave out spin–orbit coupling."], "values": {"mean_charges_e": {"Pd": -0.17, "Rh": -0.25, "Sb": 0.6}, "charges_of_unlike_sites_e": {"Pd1": -0.21, "Pd2": -0.14}, "mean_basin_volumes_Å3": {"Pd": 15.3, "Rh": 15.9, "Sb": 16.9}}, "structure": {"cell": {"a": 6.33}, "sites": [["Pd", "4a", 0, 0, 0], ["Pd", "4c", 0.25, 0.25, 0.25], ["Rh", "4b", 0.5, 0.5, 0.5], ["Sb", "4d", 0.75, 0.75, 0.75]], "relaxed_in": "r²SCAN", "starting_structure": "a calculated one from the Open Quantum Materials Database"}, "ground_state": {"method": "r²SCAN", "program": "our DFT code", "energy_above_hull_meV_per_atom": 78, "magnetic_order": "none"}, "run_times": {"this_property": ["Our DFT code, r²SCAN single point with Bader charges (4 atoms, 15×15×15 k-mesh): 27 s on 4 vCPUs (Intel Xeon)."]}}